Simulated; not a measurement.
{"formula": "RuAl", "space_group": "Pm-3m", "property": "Bader charges", "method": {"name": "r²SCAN, with Bader's analysis of the density", "program": "our DFT code", "known_error": "In our tests on over 100 crystals, our DFT code's and VASP's mean charges of an element differed by 0.01 e in the median, and by about 0.3 e at most, in perchlorates, where our DFT code's match a calculation with all the electrons."}, "notes": ["A Bader charge is not an oxidation state: in a salt it's usually smaller, and in an alloy it also counts how the atoms share the space.", "Our own script averages the atoms' charges, and gives any maximum of the density on a bond between two like atoms of a non-metal or metalloid to those atoms.", "Electrons between the atoms, as in an electride, count as an atom's unless the density has a maximum there."], "values": {"mean_charges_e": {"Ru": -2.07, "Al": 2.07}, "mean_basin_volumes_Å3": {"Ru": 21.6, "Al": 4.9}}, "structure": {"cell": {"a": 2.982}, "sites": [["Ru", "1a", 0, 0, 0], ["Al", "1b", 0.5, 0.5, 0.5]], "relaxed_in": "r²SCAN", "starting_structure": "a measured one from the Crystallography Open Database"}, "ground_state": {"method": "r²SCAN", "program": "our DFT code", "energy_above_hull_meV_per_atom": 0, "magnetic_order": "none"}, "run_times": {"this_property": ["Our DFT code, r²SCAN single point with Bader charges (2 atoms, 8,788 k-points): 4 s on 4 vCPUs (AMD EPYC)."]}}